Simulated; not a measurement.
{"formula": "Zr5Pb3", "space_group": "P6_3/mcm", "property": "relaxed structure and ground state", "method": {"name": "r²SCAN+rVV10", "program": "dft", "spin_orbit_shift_from": {"band gap": "r²SCAN+rVV10+SOC", "formation energy": "r²SCAN+rVV10+SOC"}, "in_general": "The crystal is relaxed with density functional theory in a plane-wave PAW code, using r²SCAN+rVV10, with spin. That is r²SCAN, a meta-GGA functional, with the nonlocal rVV10 term for dispersion forces. DFT starts from a learned potential's guess (PET-MAD or PET-OMat) where that lies near the starting structure, and from the starting structure too where the guess goes far. A few collinear magnetic orders are tried wherever a moment survives, and the relaxation keeps the starting symmetry unless such an order lowers it. All this is at 0 K, for perfectly ordered crystals, without zero-point energy, spin–orbit coupling or a Hubbard U."}, "values": {"volume_Å3_per_atom": 23.35, "density_g_per_cm3": 9.58, "formation_energy_eV_per_atom": -0.399, "cohesive_energy_eV_per_atom": 5.3, "band_gap_eV": 0.0, "formation_energy_with_spin_orbit_eV_per_atom": -0.414, "band_gap_with_spin_orbit_eV": 0.0, "magnetic_order": "none"}, "structure": {"cell": {"a": 8.596, "c": 5.838}, "sites": [["Zr", "4d", "1/3", "2/3", 0], ["Zr", "6g", 0.2472, 0, 0.25], ["Pb", "6g", 0.6095, 0, 0.25]], "relaxed_in": "r²SCAN+rVV10", "starting_structure": "a measured one from the Crystallography Open Database", "before_relaxation": {"space_group": "P6_3/mcm", "cell": {"a": 8.529, "c": 5.852}, "sites": [["Zr", "4d", "1/3", "2/3", 0], ["Zr", "6g", 0.25, 0, 0.25], ["Pb", "6g", 0.61, 0, 0.25]]}}, "measured": ["Measured at an unlisted temperature: a = 8.529 Å and c = 5.852 Å (Monatshefte für Chemie 84, 169, 1953; COD 1522609). The relaxed volume is 1.3% larger. In the measured cell, the relaxed fractional coordinates put every atom within 0.03 Å of its measured place."], "notes_on_the_results": {"notes": ["Relaxed Zr₅Pb₃: space group P6_3/mcm, 16 atoms in the primitive cell, 23.35 Å³ per atom, 9.58 g/cm³", "Neighbours: Zr1 has 8 Zr (2 at 2.92 and 6 at 3.61 Å) and 6 Pb at 3.03 Å. Zr2 has 5 Pb (2 at 2.94, 1 at 3.11 and 2 at 3.17 Å) and 10 Zr (8 at 3.61 and 2 at 3.68 Å). Pb has 9 Zr at 2.94 to 3.17 Å and 2 Pb at 3.47 Å.", "Formation energy: −0.399 eV per atom, from ω-Zr (space group P6/mmm, lower in r²SCAN+rVV10 than its usual form) and fcc Pb (space group Fm-3m).", "Magnetism: no moments. No lower state came from starting with parallel or opposed spins.", "Band gap (r²SCAN+rVV10): none, so it is a metal. The density of states at the Fermi level, averaged over about 0.1 eV, is 0.54 per eV per atom.", "In r²SCAN+rVV10 it is a metal with spin–orbit coupling and without it. The coupling raises the density of states at the Fermi level by 0.02 per eV per atom, to 0.56.", "In r²SCAN+rVV10 the coupling lowers the formation energy by 0.015 eV per atom, to −0.414."]}, "run_times": {"this_calculation": ["r²SCAN+rVV10 single point, 2 runs (16 atoms): 13 s (96 k-points, light settings) and 25 s (36 k-points, spin-polarised) on 4 vCPUs (Intel Xeon).", "r²SCAN+rVV10 single point, 10 runs (16 atoms): from 5 s to 50 s (both of those: 96 k-points, spin-polarised, light settings) on 16 vCPUs, summing to 3.3 min.", "r²SCAN+rVV10 relaxation (16 atoms, 175 k-points, 5 steps): 14 s on 16 vCPUs (AMD EPYC).", "r²SCAN+rVV10 single point with band energies (16 atoms, 175 k-points, bands at 78 k-points): 29 s on 16 vCPUs (Intel Xeon).", "r²SCAN+rVV10 single point with density of states (16 atoms, 80 k-points, 640-point k-mesh for the density of states): 7 s on 16 vCPUs (AMD EPYC).", "r²SCAN+rVV10+SOC single point with density of states (16 atoms, 80 k-points, 640-point k-mesh for the density of states): 25 s on 16 vCPUs (AMD EPYC).", "Together these used 75 vCPU-minutes."]}}